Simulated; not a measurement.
{"formula": "Co2RuIr2", "space_group": "C2/m", "property": "magnetic ground state among collinear orders", "method": {"name": "r²SCAN", "program": "dft", "known_error": "On metals of V to Ni other than oxides and halides in our tests, it told rightly whether a magnet has a net moment or is an antiferromagnet in 82 of 96, made strong magnets' net moments 14% too large on average, and gave moments to 13 of 22 that have no magnetic order. Its competing phases and elements may have used any of our builds. Put on one zero, their energies agreed within 0.13 meV per atom in nine of ten, but about one magnetic run in fifty ended in another state."}, "notes": ["The moments are spins alone, and a site's is that within a sphere whose radius is about 0.4 of its atom's shortest bond.", "The values with spin–orbit coupling rest on a further run, with no atom moved and the spins started along c. All the others leave it out.", "r²SCAN puts the magnetic metals Cr, Fe and Co too low in energy beside many of their compounds, so one that has been made can seem unstable, most of all where that element is among its competing phases.", "Plain r²SCAN's moments in the antiferromagnetic metals that we tested were about right where the measured ones are large, but 1 to 2 μB too high where those are about 2 μB or less. Plain r²SCAN also gives moments, small or large, to many metals that have no magnetic order."], "caution": "Some of these results are doubtful; see the notes after them.", "values": {"magnetic_order": "antiferromagnetic", "kind_of_order_is_decided_in_this_method": true, "net_moment_μB_per_formula_unit": 0.0, "site_moments_μB": {"Co": [1.8, -1.8], "Ir": [0.11, -0.11]}, "with_spin_orbit": {"sizes_of_spin_moments_μB": {"Co": 1.79}}, "without_it_on_the_same_k_points": {"sizes_of_spin_moments_μB": {"Co": 1.8}}, "list_of_orders": [{"order": "parallel spins (0.3 μB on Ru)", "energy_meV_per_magnetic_atom": 0}, {"order": "the ground state's order (spins opposed in none of the Co–Co pairs at 2.63 Å, all at 3.69 Å and none at 3.71 Å)", "energy_meV_per_magnetic_atom": 1.2}, {"order": "spins opposed in half of the Co–Ru pairs at 2.62 Å, 1/3 of the Co–Co pairs at 2.63 Å, none at 3.69 Å and all at 3.71 Å (0.3 μB on Ru)", "energy_meV_per_magnetic_atom": 25}]}, "structure": {"cell": {"a": 8.258, "b": 3.69, "c": 5.894, "beta": 134.56}, "sites": [["Co", "4i", 0.389, 0, 0.185], ["Ru", "2a", 0, 0, 0], ["Ir", "4i", 0.1964, 0, 0.5995]], "relaxed_in": "r²SCAN", "starting_structure": "a calculated one from the Alexandria database"}, "ground_state": {"method": "r²SCAN", "program": "dft", "energy_above_hull_meV_per_atom": 113}, "notes_on_the_results": {"notes": ["By their coarse meshes of k-points, the list's energies can be several meV off.", "Spins are parallel out to 3.69 Å, and opposed in all of the Co–Co pairs at 3.71 Å and in all at 4.52 Å.", "This is the lowest state found from 14 collinear starts. The list's distances and energies, per Co, are from rougher runs with fewer k-points, on the structure relaxed from parallel spins. With the two compared states relaxed and with the full k-points, this state lies 11.1 meV per Co below parallel spins. The list leaves out further states, from +51 up.", "This order ends lower than in the list, after a relaxation that strains the crystal by up to 1.2% and shifts atoms by up to 0.06 Å."]}}